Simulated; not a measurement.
{"formula": "CrO(OH)", "space_group": "Pmn2_1", "property": "a calculation that gave no result", "of": {"calculation": "magnetocrystalline anisotropy", "settings": {"functional": "r2SCAN", "self-consistent": false}}, "method": {"name": "magnetocrystalline anisotropy, for the crystal as relaxed in r²SCAN+U (U = 1 eV on Cr)", "program": "dft"}, "notes": ["The remaining notes are on the crystal's structure and ground state.", "In our tests on oxides, the gap in r²SCAN with a U missed measured ones by 0.5 eV on average, and was about as often too wide as too narrow.", "r²SCAN+U can choose the wrong magnetic order, or give one to a crystal that really has none."], "structure": {"cell": {"a": 2.957, "b": 4.338, "c": 4.88}, "sites": [["Cr", "2a", 0, 0.2344, 0], ["O", "2a", 0, 0.4886, 0.3544], ["O", "2a", 0, 1.0114, 0.65], ["H", "2a", 0, 0.2982, 0.4809]], "relaxed_in": "r²SCAN+U (U = 1 eV on Cr)", "starting_structure": "a measured one from the Crystallography Open Database"}, "ground_state": {"method": "r²SCAN+U", "program": "dft", "energy_above_hull_meV_per_atom": 0, "magnetic_order": "antiferromagnetic"}, "notes_on_the_results": {"notes": ["The anisotropy is not settled, since the spins' response to spin–orbit coupling comes out unstable. An unstable response may be the method's fault, or the calculated collinear order may be no minimum."]}, "run_times": {"this_calculation": ["r²SCAN single point with force-theorem magnetic anisotropy, stopped by an error, 3 runs (16 atoms, 80 k-points, spin-polarised): 18 to 28 s each on 16 vCPUs (AMD EPYC), summing to 70 s."]}}